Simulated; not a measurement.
{"formula": "BaV12S16", "space_group": "Cm", "property": "electric field gradients and quadrupole couplings", "method": {"name": "r²SCAN", "program": "dft", "known_error": "In our tests on 74 crystals, none a known magnet or with a U, 83 quadrupole couplings lay typically 10% from the measured ones, but small ones can be far off, and in four salts with nearly degenerate d orbitals Fe's Mössbauer splittings were mostly 1.6 to 3 times too large."}, "notes": ["The gradients are for atoms at rest. Vzz is the tensor's principal value of largest size. A coupling is the size of eQVzz/h, for the isotope's tabulated quadrupole moment Q (Stone, IAEA, INDC(NDS)-0833, 2021). A site's number counts its element's sites in the structure's order.", "The remaining notes are on the crystal's structure and ground state.", "r²SCAN can choose the wrong magnetic order, or give one to a crystal that really has none."], "caution": "Some of these results are doubtful; see the notes after them.", "structure": {"cell": {"a": 18.574, "b": 6.929, "c": 9.349, "beta": 119.55}, "sites": [["Ba", "2a", 0.0006, 0, 0.0023], ["V", "2a", 0.0643, 0, 0.4818], ["V", "2a", 0.1804, 0, 0.8755], ["V", "2a", 0.2579, 0, 0.6469], ["V", "2a", 0.5635, 0, 0.4784], ["V", "2a", 0.6766, 0, 0.8737], ["V", "2a", 0.7554, 0, 0.6407], ["V", "4b", 0.2457, 0.2534, 0.3611], ["V", "4b", 0.3182, 0.2468, 0.1246], ["V", "4b", 0.4359, 0.2494, 0.5146], ["S", "2a", 0.0244, 0, 0.6901], ["S", "2a", 0.1568, 0, 0.359], ["S", "2a", 0.3233, 0, 0.9529], ["S", "2a", 0.3338, 0, 0.3331], ["S", "2a", 0.524, 0, 0.6884], ["S", "2a", 0.6547, 0, 0.3542], ["S", "2a", 0.82, 0, 0.9514], ["S", "2a", 0.8342, 0, 0.3314], ["S", "4b", 0.1658, 0.2496, 0.6671], ["S", "4b", 0.1738, 0.2492, 0.0478], ["S", "4b", 0.3482, 0.251, 0.6509], ["S", "4b", 0.4754, 0.2505, 0.302]], "relaxed_in": "r²SCAN", "starting_structure": "a calculated one from the Materials Project"}, "values": {"sites": {"Ba": {"Vzz_1e21_V_per_m2": 12.7, "asymmetry": 0.07, "isotope": "137Ba", "quadrupole_coupling_size_MHz": 72.2, "highest_NQR_line_MHz": 36.1}, "V1": {"Vzz_1e21_V_per_m2": -3.67, "asymmetry": 0.46, "Vzz_axis": "towards a neighbouring S", "isotope": "51V", "quadrupole_coupling_size_MHz": 4.62, "highest_NQR_line_MHz": 0.968}, "V2": {"Vzz_1e21_V_per_m2": -3.53, "asymmetry": 0.26, "Vzz_axis": "towards a neighbouring S", "isotope": "51V", "quadrupole_coupling_size_MHz": 4.44, "highest_NQR_line_MHz": 0.945}, "V3": {"Vzz_1e21_V_per_m2": -4.06, "asymmetry": 0.41, "Vzz_axis": "towards a neighbouring S", "isotope": "51V", "quadrupole_coupling_size_MHz": 5.1, "highest_NQR_line_MHz": 1.07}, "V4": {"Vzz_1e21_V_per_m2": -3.37, "asymmetry": 0.73, "Vzz_axis": "towards a neighbouring S", "isotope": "51V", "quadrupole_coupling_size_MHz": 4.23, "highest_NQR_line_MHz": 0.855}, "V5": {"Vzz_1e21_V_per_m2": -3.79, "asymmetry": 0.21, "Vzz_axis": "towards a neighbouring S", "isotope": "51V", "quadrupole_coupling_size_MHz": 4.76, "highest_NQR_line_MHz": 1.02}, "V6": {"Vzz_1e21_V_per_m2": -3.75, "asymmetry": 0.48, "Vzz_axis": "towards a neighbouring S", "isotope": "51V", "quadrupole_coupling_size_MHz": 4.71, "highest_NQR_line_MHz": 0.986}, "V7": {"Vzz_1e21_V_per_m2": -4.3, "asymmetry": 0.48, "Vzz_axis": "towards a neighbouring S", "isotope": "51V", "quadrupole_coupling_size_MHz": 5.4, "highest_NQR_line_MHz": 1.13}, "V8": {"Vzz_1e21_V_per_m2": -4.07, "asymmetry": 0.22, "Vzz_axis": "towards a neighbouring S", "isotope": "51V", "quadrupole_coupling_size_MHz": 5.12, "highest_NQR_line_MHz": 1.09}, "V9": {"Vzz_1e21_V_per_m2": -4.01, "asymmetry": 0.44, "Vzz_axis": "towards a neighbouring S", "isotope": "51V", "quadrupole_coupling_size_MHz": 5.04, "highest_NQR_line_MHz": 1.06}, "S1": {"Vzz_1e21_V_per_m2": -2.12, "asymmetry": 0.44, "isotope": "33S", "quadrupole_coupling_size_MHz": 3.57, "highest_NQR_line_MHz": 1.84}, "S2": {"Vzz_1e21_V_per_m2": -2.2, "asymmetry": 0.49, "isotope": "33S", "quadrupole_coupling_size_MHz": 3.7, "highest_NQR_line_MHz": 1.92}, "S3": {"Vzz_1e21_V_per_m2": -2.06, "asymmetry": 0.84, "isotope": "33S", "quadrupole_coupling_size_MHz": 3.45, "highest_NQR_line_MHz": 1.92}, "S4": {"Vzz_1e21_V_per_m2": 3.27, "asymmetry": 0.24, "isotope": "33S", "quadrupole_coupling_size_MHz": 5.48, "highest_NQR_line_MHz": 2.77}, "S5": {"Vzz_1e21_V_per_m2": -2.04, "asymmetry": 0.36, "isotope": "33S", "quadrupole_coupling_size_MHz": 3.42, "highest_NQR_line_MHz": 1.75}, "S6": {"Vzz_1e21_V_per_m2": -2.0, "asymmetry": 0.73, "isotope": "33S", "quadrupole_coupling_size_MHz": 3.35, "highest_NQR_line_MHz": 1.82}, "S7": {"Vzz_1e21_V_per_m2": -2.04, "asymmetry": 0.8, "isotope": "33S", "quadrupole_coupling_size_MHz": 3.42, "highest_NQR_line_MHz": 1.89}, "S8": {"Vzz_1e21_V_per_m2": 3.22, "asymmetry": 0.15, "isotope": "33S", "quadrupole_coupling_size_MHz": 5.41, "highest_NQR_line_MHz": 2.71}, "S9": {"Vzz_1e21_V_per_m2": 3.23, "asymmetry": 0.18, "isotope": "33S", "quadrupole_coupling_size_MHz": 5.41, "highest_NQR_line_MHz": 2.72}, "S10": {"Vzz_1e21_V_per_m2": -2.45, "asymmetry": 0.78, "isotope": "33S", "quadrupole_coupling_size_MHz": 4.11, "highest_NQR_line_MHz": 2.26}, "S11": {"Vzz_1e21_V_per_m2": -2.48, "asymmetry": 0.61, "isotope": "33S", "quadrupole_coupling_size_MHz": 4.16, "highest_NQR_line_MHz": 2.2}, "S12": {"Vzz_1e21_V_per_m2": -2.56, "asymmetry": 0.47, "isotope": "33S", "quadrupole_coupling_size_MHz": 4.29, "highest_NQR_line_MHz": 2.22}}}, "ground_state": {"method": "r²SCAN", "program": "dft", "energy_above_hull_meV_per_atom": 7, "magnetic_order": "ferrimagnetic"}, "notes_on_the_results": {"notes": ["By Löwdin's projections, V3's d orbitals hold 3.78 electrons, and dxy + dx²−y² − (dxz + dyz)/2 − dz² is −0.30, with z along the axis of Vzz; V7's d orbitals hold 3.80 electrons, and dxy + dx²−y² − (dxz + dyz)/2 − dz² is −0.29, with z along the axis of Vzz; V8's d orbitals hold 3.79 electrons, and dxy + dx²−y² − (dxz + dyz)/2 − dz² is −0.30, with z along the axis of Vzz. These counts move charge from anions to cations, so they compare only between sites with like neighbours, and to about 0.03 electron. A positive imbalance makes Vzz more positive, but uneven p orbitals, which aren't counted, often outweigh it.", "The gradients are those of the magnetic state, whose order, uneven filling of the orbitals or slight distortion can give a site a gradient or an asymmetry that the structure's symmetry forbids. Where it makes a site's atoms differ, the largest is given. Vzz runs from −4.30 to −3.93 at V7, from −4.07 to −3.85 at V8, from −4.01 to −3.50 at V9, from −2.45 to −2.06 at S10, from −2.48 to −2.16 at S11 and from −2.56 to −2.12 at S12. An NQR line leaves out the hyperfine field of that order, which would split it.", "Where the asymmetry is near 1, Vzz's sign and axis say little.", "The remaining notes are on the crystal's structure and ground state.", "Its opposed V moments are equal, as in an antiferromagnet, and it counts as ferrimagnetic only because no symmetry relates their sites.", "In its magnetic order, a distortion strains the crystal by up to 0.5% and shifts atoms by up to 0.03 Å, which is averaged out in the structure that is given.", "Without a U, the gap in r²SCAN of a compound with moments on an open d shell can be several times too narrow."]}, "run_times": {"this_property": ["r²SCAN single point with electric field gradients (29 atoms, 80 k-points, spin-polarised): 4.0 min on 16 vCPUs (Intel Xeon).", "r²SCAN single point (29 atoms, 80 k-points, spin-polarised): 4.5 min on 16 vCPUs (Intel Xeon).", "Together these used 2.3 vCPU-hours."]}}